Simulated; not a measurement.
{"formula": "Sr2ScRuO6", "space_group": "Fm-3m", "property": "infrared spectrum", "method": {"name": "r²SCAN, from the harmonic vibrations at Γ and the Born charges, with those charges from Berry phases, and with the electronic permittivity in HSE06", "program": "dft", "known_error": "In our tests of r²SCAN on 200 measured infrared and Raman lines of 41 crystals, half of the frequencies were within 1.6% and nine in ten within 7%, soft ones worst, but no intensity was compared with a measurement; none of those tests was on a magnet."}, "notes": ["In our tests HSE06's electronic permittivity was 5% below the measured one in MnO, and 7 to 25% below PBEsol+U's in four oxides.", "By symmetry, the optical modes are A1g + Eg + 2T2g, seen in Raman spectra alone; 4T1u, seen in infrared spectra alone; and T1g + T2u, seen in neither.", "Only a few kinds of bond are examined in naming a mode's motion, so it may also stretch others.", "The magnetic order has less symmetry than the atoms, and the modes are averaged over its domains, so any splitting that it causes is left out.", "The lines are at their harmonic, transverse frequencies, and a negative one is imaginary. Stability away from Γ wasn't calculated. Intensities are areas, averaged over directions and for a mole of the formula as it's written. A relative one has the largest as 100, and is null where symmetry forbids the line. Only the main shares of the kinetic energy are given.", "The remaining notes are on the crystal's structure and ground state.", "r²SCAN can choose the wrong magnetic order, or give one to a crystal that really has none."], "caution": "Some of these results are doubtful; see the notes after them.", "values": {"infrared_active_lines": 4, "strongest_line_cm-1": null, "as_calculated_for_the_unstable_structure": {"strongest_line_cm-1": 597, "its_intensity_km_per_mol": 7419, "total_intensity_km_per_mol": 15230, "highest_polar_longitudinal_frequency_cm-1": 803, "lines": [{"frequency_cm-1": -122, "symmetry": "T1g", "relative_intensity": null, "raman_active": false, "kinetic_energy": "O 100%"}, {"frequency_cm-1": 109, "symmetry": "T1u", "relative_intensity": 21, "raman_active": false, "kinetic_energy": "Sr 56%, O 26%"}, {"frequency_cm-1": 114, "symmetry": "T2g", "relative_intensity": null, "raman_active": true, "kinetic_energy": "Sr 99%"}, {"frequency_cm-1": 249, "symmetry": "T2u", "relative_intensity": null, "raman_active": false, "kinetic_energy": "O 100%"}, {"frequency_cm-1": 290, "symmetry": "T1u", "relative_intensity": 83, "raman_active": false, "kinetic_energy": "Sc 50%, O 41%"}, {"frequency_cm-1": 381, "symmetry": "T1u", "relative_intensity": 1, "raman_active": false, "kinetic_energy": "Ru 47%, Sc 36%, O 16%"}, {"frequency_cm-1": 391, "symmetry": "T2g", "relative_intensity": null, "raman_active": true, "kinetic_energy": "O 99%"}, {"frequency_cm-1": 597, "symmetry": "T1u", "relative_intensity": 100, "raman_active": false, "kinetic_energy": "O 93%", "motion": "stretches Ru–O and Sc–O"}, {"frequency_cm-1": 599, "symmetry": "Eg", "relative_intensity": null, "raman_active": true, "kinetic_energy": "O 100%", "motion": "stretches Ru–O and Sc–O"}, {"frequency_cm-1": 830, "symmetry": "A1g", "relative_intensity": null, "raman_active": true, "kinetic_energy": "O 100%", "motion": "stretches Ru–O and Sc–O"}]}}, "structure": {"cell": {"a": 7.982}, "sites": [["Sr", "8c", 0.25, 0.25, 0.25], ["Sc", "4a", 0, 0, 0], ["Ru", "4b", 0.5, 0.5, 0.5], ["O", "24e", 0.2576, 0, 0]], "relaxed_in": "r²SCAN", "starting_structure": "a calculated one from the Alexandria database"}, "ground_state": {"method": "r²SCAN", "program": "dft", "energy_above_hull_meV_per_atom": 8, "magnetic_order": "antiferromagnetic"}, "notes_on_the_results": {"notes": ["The second strongest line, at 290 cm⁻¹, is 83% as strong as the strongest, so a small error could make them change places. No line or strength counts as a value, since the structure is unstable.", "The Born charges, as means over directions and each element's atoms, are 2.53 for Sr, 5.78 for Sc, 6.26 for Ru and −2.85 for O. A line's dipole needn't follow from the mean Born charges, since their principal values run from −5.02 to −1.77 for O. A flat surface's strongest phonon polariton, at which the permittivity is −1, lies at 768 cm⁻¹.", "An imaginary frequency means that in r²SCAN the crystal would distort along that vibration. Moving the atoms along the vibration at 122i cm⁻¹ would lower the space group to I4/m, R-3 or C2/m, or further, depending on how its components are combined.", "The remaining notes are on the crystal's structure and ground state.", "The crystal lies 8 meV per atom above another structure of this formula, one from OQMD in space group C2/m.", "Without a U, the gap in r²SCAN of a compound with moments on an open d shell can be several times too narrow.", "The ground state leaves out spin–orbit coupling, which is strong on Ru, and can change or remove the moments, and with them the order and any gap."]}, "run_times": {"this_property": ["r²SCAN finite-difference Γ-point phonons with their ground state (20 atoms, 96 k-points, spin-polarised): 2.7 min on 16 vCPUs (AMD EPYC).", "r²SCAN single point with Berry-phase polarisation, 13 runs (20 atoms, 245 k-points, spin-polarised): 7 s to 1.8 min each on 16 vCPUs, summing to 7.5 min.", "HSE06 single point (20 atoms, 36 k-points, spin-polarised): 26 s on 16 vCPUs (Intel Xeon).", "HSE06 DFPT permittivity and Born charges with their ground state (20 atoms, 36 k-points, further k-points of its own for the field's response, spin-polarised): 4.3 min on 32 vCPUs (Intel Xeon).", "Together these used 5.1 vCPU-hours."]}}